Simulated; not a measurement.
{"formula": "Al2W3O12", "space_group": "Pbcn", "property": "the optical frequencies, with the atoms that move in each", "method": {"name": "lattice dynamics at Γ, starting from the crystal as relaxed in PBE+D3", "program": "our DFT code", "run_in": "PBE+D3", "as_run": ["Our DFT code calculated the vibrations at Γ by perturbation theory in PBE+D3, for the relaxed crystal."], "in_general": "The harmonic frequencies at the zone centre of the primitive cell are calculated in the ground state's own method and magnetic order, for a metal or an insulator. They leave out the longitudinal shift, anharmonicity and the rest of the zone, so they can't show that a crystal is stable. Against 15 or more crystals' measurements, r²SCAN's and HSE06's highest frequency was typically 2 or 3% off, more if soft. Our DFT code gives the force constants, or VASP the forces on displaced atoms, from which our own scripts take them. The scripts impose the crystal's symmetry and the acoustic sum rule, and find the modes."}, "notes": ["Our DFT code calculated the vibrations at Γ by perturbation theory in PBE+D3, for the relaxed crystal."], "caution": "Some of these results are doubtful; see the notes after them.", "values": {"lowest_optical_vibration_at_Γ_in_cm⁻¹": 16, "highest_vibration_at_Γ_without_the_longitudinal_shift_in_cm⁻¹": 1030}, "structure": {"cell": {"a": 12.638, "b": 9.116, "c": 9.196}, "sites": [["Al", "8d", 0.1201, 0.2503, 0.0352], ["W", "4c", 0, 0.5243, 0.25], ["W", "8d", 0.1449, 0.1021, 0.3802], ["O", "8d", 0.0202, 0.18, 0.4255], ["O", "8d", 0.064, 0.3649, 0.8824], ["O", "8d", 0.0969, 0.4102, 0.1659], ["O", "8d", 0.1403, 0.0915, 0.9062], ["O", "8d", 0.1719, 0.1363, 0.1927], ["O", "8d", 0.2436, 0.1813, 0.4937]], "relaxed_in": "PBE+D3", "starting_structure": "a calculated one from the Materials Project"}, "notes_on_the_results": {"notes": ["Optical vibrations at Γ in cm⁻¹, each with the element that has the largest share of its kinetic energy: 16 (86% O), 51 (54% O), 55 (61% W), 57 (62% W), 61 (62% W), 66 (63% W), 67 (62% W), 68 (57% W), 70 (61% W), 73 (63% W), 73 (57% W), 77 (71% W), 87 (63% O), 88 (71% O), 89 (61% W), 90 (91% O), 92 (61% O), 93 (60% W), 93 (64% W), 97 (54% O), 101 (65% W), 103 (64% W), 105 (71% W), 105 (74% O), 111 (54% W), 113 (75% W), 114 (55% W), 116 (73% W), 120 (49% W), 121 (72% W), 125 (64% W), 125 (50% W), 126 (79% W), 127 (65% W), 130 (75% W), 130 (74% W), 131 (49% W), 146 (71% O), 149 (92% O), 151 (50% W), 152 (62% O), 156 (51% O), 158 (66% W), 158 (71% O), 162 (56% W), 165 (85% O), 177 (75% O), 186 (82% O), 190 (76% O), 190 (87% O), 196 (81% O), 198 (76% O), 201 (86% O), 203 (78% O), 208 (74% O), 211 (91% O), 215 (83% O), 216 (93% O), 224 (82% O), 228 (82% O), 230 (88% O), 232 (83% O), 235 (86% O), 237 (90% O), 238 (92% O), 258 (81% O), 260 (97% O), 261 (84% O), 262 (95% O), 266 (75% O), 266 (81% O), 269 (79% O), 270 (89% O), 272 (79% O), 275 (72% O), 276 (91% O), 281 (87% O), 283 (80% O), 283 (77% O), 284 (94% O), 287 (76% O), 289 (78% O), 290 (91% O), 290 (79% O), 290 (88% O), 291 (88% O), 293 (91% O), 299 (92% O), 299 (84% O), 301 (84% O), 308 (80% O), 308 (88% O), 308 (82% O), 316 (93% O), 321 (90% O), 322 (76% O), 325 (87% O), 325 (87% O), 329 (86% O), 331 (85% O), 333 (92% O), 337 (76% O), 337 (92% O), 338 (82% O), 339 (89% O), 340 (81% O), 343 (84% O), 345 (70% O), 351 (97% O), 353 (78% O), 354 (89% O), 357 (65% O), 357 (89% O), 361 (96% O), 363 (77% O), 365 (89% O), 369 (95% O), 375 (78% O), 375 (89% O), 376 (82% O), 377 (94% O), 378 (88% O), 378 (82% O), 380 (89% O), 381 (76% O), 382 (90% O), 385 (95% O), 390 (85% O), 392 (77% O), 414 (74% Al), 416 (64% Al), 420 (68% Al), 422 (67% Al), 422 (59% Al), 422 (74% Al), 424 (63% Al), 427 (65% Al), 428 (64% Al), 429 (54% Al), 431 (55% Al), 433 (63% Al), 435 (50% Al), 438 (53% Al), 443 (58% Al), 453 (54% Al), 456 (70% Al), 459 (71% Al), 461 (66% Al), 465 (69% Al), 465 (52% Al), 484 (69% Al), 498 (71% Al), 500 (70% Al), 822 (89% O), 823 (90% O), 825 (89% O), 827 (89% O), 827 (89% O), 833 (89% O), 834 (89% O), 836 (89% O), 837 (89% O), 837 (90% O), 848 (90% O), 867 (90% O), 870 (91% O), 870 (90% O), 875 (90% O), 875 (91% O), 879 (91% O), 881 (91% O), 881 (91% O), 882 (91% O), 882 (91% O), 887 (90% O), 887 (91% O), 889 (91% O), 889 (90% O), 898 (91% O), 900 (91% O), 901 (91% O), 902 (91% O), 969 (94% O), 973 (92% O), 975 (96% O), 987 (96% O), 994 (96% O), 1005 (97% O), 1007 (96% O), 1008 (96% O), 1009 (98% O), 1011 (98% O), 1014 (94% O), 1014 (97% O), 1015 (97% O), 1016 (93% O), 1024 (97% O), 1024 (96% O), 1027 (98% O), 1030 (95% O), 1030 (100% O). In a polar crystal these are the transverse frequencies.", "The lowest frequency is too near zero to tell whether the crystal would distort, since for such a vibration a real one under 20 cm⁻¹ can't be told from an imaginary one.", "Each element's frequency in cm⁻¹, if one of its atoms moved in every primitive cell, all in step, with the other atoms held, as a root mean square over sites and directions: Al 406, W 313 and O 568. The root mean square of all the frequencies at Γ, with the three acoustic ones as zero, is 514 cm⁻¹."], "on_the_method": {"caveats": ["The lowest frequency is too near zero to tell whether the crystal would distort, since for such a vibration a real one under 20 cm⁻¹ can't be told from an imaginary one.", "D3's coefficients change steeply with this crystal's size, which may have given it a false cell, energy, modulus or magnetic order."]}}, "run_times": {"this_calculation": ["Our DFT code, PBE+D3 DFPT Γ-point phonons with their ground state (68 atoms, 8 k-points): 23 min on 16 vCPUs (AMD EPYC)."]}}